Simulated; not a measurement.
{"formula": "Sr2Zn4Ga3Si", "space_group": "P-4m2", "property": "optical response and colour of a metal", "method": {"name": "r²SCAN", "program": "dft", "known_error": "In our tests on 21 metals, its reflectance near 633 nm missed the measured one by 4 percentage points in the median, but by 19 to 28 in copper, TiN and AuAl₂, and in an earlier test by 38 in VN."}, "notes": ["The spectrum is that of independent particles, without local fields or spin–orbit coupling. The free electrons' damping isn't calculated, but taken as 0.1 eV. The transitions between bands are smeared by 0.1 eV, and their lifetimes, which would smooth peaks and dips, are left out.", "A reflectance is a flat surface's at normal incidence, and the colour is that of its mirror reflection in daylight. They and ε are means over polarisations. The film is free-standing and has that mean ε, and the sunlight is AM1.5G. The sphere is far smaller than the wavelength, and a value for a range is a mean over photon energy. The dip is the lowest clear local minimum from 390 to 750 nm, and its place is only rough.", "The lowest plasmon is taken as the first energy at which ε₁ rises through zero with an ε₂ under 2, or under 5 if that zero is sharp. The strongest peak of energy loss can lie far higher. Over 8 eV ε₁ often grazes zero, so the plasmon can be many eV wide, and another zero could have counted. Its energy hasn't been tested against measurement."], "values": {"unscreened_plasma_energy_of_free_electrons_eV": 5.41, "least_unscreened_plasma_energy_over_polarisations_eV": 4.03, "polarisation_of_plasmon_and_onset": "across c", "lowest_plasmon_eV": 12.48, "interband_onset_eV": null, "reflectance_percent": {"450 nm": 51, "550 nm": 52, "633 nm": 49, "650 nm": 50}, "permittivity_at_633_nm": {"ε1": -1.1, "ε2": 13}, "dip_in_reflectance": {"wavelength_nm": 600, "reflectance_percent": 47}, "interband_ε2": {"0.5 eV": 62, "0.75 eV": 36, "1 eV": 22, "1.25 eV": 17, "1.5 eV": 16, "2 eV": 13, "3 eV": 16, "5 eV": 5.5}, "plasmonic_quality_−ε1/ε2_at_633_nm": 0.08, "colour_CIELAB": {"L*": 77, "a*": -4, "b*": -1, "C*": 4}, "sunlight_absorbed_by_an_opaque_piece_percent": 37, "daylight_through_a_10_nm_film_percent": 26, "width_of_hyperbolic_range_eV": 0.0, "absorption_of_a_small_sphere_in_water_um2_per_um3": {"400 to 700 nm": 16, "700 to 1350 nm": 7.0}, "mean_interband_ε2_from_800_to_2500_nm": 27}, "structure": {"cell": {"a": 4.304, "c": 10.733}, "sites": [["Sr", "2g", 0, 0.5, 0.2515], ["Zn", "1a", 0, 0, 0], ["Zn", "1b", 0.5, 0.5, 0], ["Zn", "2g", 0, 0.5, 0.6314], ["Ga", "1c", 0.5, 0.5, 0.5], ["Ga", "2g", 0, 0.5, 0.868], ["Si", "1d", 0, 0, 0.5]], "relaxed_in": "r²SCAN", "starting_structure": "a calculated one from the Alexandria database"}, "ground_state": {"method": "r²SCAN", "program": "dft", "energy_above_hull_meV_per_atom": 54, "magnetic_order": "none"}, "notes_on_the_results": {"notes": ["The free electrons' plasma energy is 5.41 eV (6.0 across c and 4.0 along c). The plasmon is given for light polarised across c, where the crystal conducts best. That polarisation's ε₁ first rises through zero at 2.08 eV, but with an ε₂ of 16 that is too damped to count as a plasmon. The lowest zero that is sharp, or has little loss, is the plasmon at 12.48 eV.", "Up to 8 eV, the mean ε₂ of the transitions between bands has a local peak of 18 at 2.3 eV. For light polarised across c, the ε₂ of the transitions between bands is already over 1 at 0.3 eV, the lowest energy that is looked at, so no onset is given. A clear window, in which it stays under 1 just above the plasmon, is looked for only where the plasmon lies under 5 eV.", "At 633 nm, by axis, ε is −3.6 + 15i across c and 4.0 + 10i along c. Depending on the polarisation, it reflects 54% across c and 37% along c, a contrast of 17 points.", "Between 0.5 and 5 eV, a small sphere of it in water absorbs with its most prominent peak at 1.73 eV, where its cross-section for each volume is 14 μm² per μm³ and ε is −1.6 + 7.8i for the polarisation that absorbs most. By 5 eV that cross-section has risen further, to 89. The sphere's plasmon needs ε₁ near −3.5 and a small ε₂.", "From 2.19 eV to 3.11 eV, ε₁ is negative for one polarisation and positive for another, and that is the widest of several such stretches. But to count as hyperbolic it has to be larger in size than ε₂ in both, and no such range is 0.05 eV wide. Within that stretch it comes nearest at 2.36 eV, where ε is −4.3 + 19i across c and 3.5 + 16i along c."]}, "run_times": {"this_property": ["r²SCAN single point with independent-particle optics (10 atoms, 294 k-points, 147-point k-mesh for the optics, 125 bands, k·p interpolation between the k-points): 70 s on 4 vCPUs (AMD EPYC)."]}}